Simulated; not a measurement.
{"series": "CH3CHCH* → CH3CCH* + H*, on the clean faces of conductors", "what_changes": "the face", "about": "These values are gathered from the members' own records, and the series may have further members that aren't given here. A pair of members is compared in the methods that have both. The methods disagree on it if two put it in opposite orders, each by more than any stated margin, and it's otherwise too close to tell if one is within that margin. Signs are counted likewise. A percentage is null where the mean size is within the margin. Agreement between methods doesn't show that they're right.", "quantities": [{"quantity": "the reaction's energy, in eV", "methods_and_checks": ["Plane-wave PAW DFT. rev-vdW-DF2 made the structures and vibrations, from starts that learned potentials proposed, and r²SCAN+rVV10, optB88-vdW and RPBE are single points on those structures. optB88-vdW is close kin to rev-vdW-DF2, so their agreement shows little, and RPBE has no dispersion, so it binds large fragments too weakly. A star marks what is adsorbed. Each fragment is alone in its cell on a clean face, where a film that grows is crowded and rough. Energies are electronic, with no zero-point energy unless they say so. Against 9 binding energies of H, O and small molecules on Ru, Rh and Ir, derived from measurements, the mean absolute error was 0.33 eV (29% of the mean size) in rev-vdW-DF2, 0.49 (43%) in r²SCAN+rVV10, 0.33 (29%) in optB88-vdW and 0.29 (25%) in RPBE. In rev-vdW-DF2, all of them were too strong. RPBE's error is mostly that of NH₃ and two alkanes, which it binds too weakly or not at all. In rev-vdW-DF2, 7 differences between them of over 0.2 eV (0.61 on average) were 25% off, and 100% had the right sign. So rev-vdW-DF2 missed our pass mark (0.2 eV and 25%, with differences under 50% off and 85% right in sign). Trends between faces are barely tested. No measured case had a halogen, a precursor or a large ligand, or was on Mo or a compound."], "members": [{"member": "Al₃Sc(111)", "rev-vdW-DF2": -0.3, "r²SCAN+rVV10": -0.35, "optB88-vdW": -0.33, "RPBE": -0.11}, {"member": "Al₃Ta(110)", "rev-vdW-DF2": 0.61, "r²SCAN+rVV10": 0.68, "optB88-vdW": 0.62, "RPBE": 0.85}, {"member": "Al₃Ti(110)", "rev-vdW-DF2": -0.03, "r²SCAN+rVV10": 0.02, "optB88-vdW": 0.01, "RPBE": 0.3}, {"member": "C49-TiSi₂(021)", "rev-vdW-DF2": 0.26, "r²SCAN+rVV10": 0.19, "optB88-vdW": 0.3, "RPBE": 0.38}, {"member": "Co(0001)", "rev-vdW-DF2": -0.74, "r²SCAN+rVV10": -0.89, "optB88-vdW": -0.65, "RPBE": -0.59}, {"member": "CoAl(110)", "rev-vdW-DF2": -0.77, "r²SCAN+rVV10": -0.97, "optB88-vdW": -0.71, "RPBE": -0.61}, {"member": "CoSi(100)", "rev-vdW-DF2": 0.79, "r²SCAN+rVV10": 0.83, "optB88-vdW": 0.81, "RPBE": 0.87}, {"member": "CoSi₂(110)", "rev-vdW-DF2": 0.15, "r²SCAN+rVV10": -0.06, "optB88-vdW": 0.21, "RPBE": 0.28}, {"member": "CoSi₂(111)", "rev-vdW-DF2": -0.08, "r²SCAN+rVV10": -0.18, "optB88-vdW": -0.06, "RPBE": -0.02}, {"member": "CsCl-type RuSi(110)", "rev-vdW-DF2": 0.48, "r²SCAN+rVV10": 0.57, "optB88-vdW": 0.47, "RPBE": 0.5}, {"member": "Cu(111)", "rev-vdW-DF2": 0.1, "r²SCAN+rVV10": -0.09, "optB88-vdW": 0.2, "RPBE": 0.27}, {"member": "D0₂₃-ZrAl₃(110)", "rev-vdW-DF2": -0.08, "r²SCAN+rVV10": -0.15, "optB88-vdW": -0.05, "RPBE": 0.28}, {"member": "HfN(100)", "rev-vdW-DF2": 0.38, "r²SCAN+rVV10": 0.14, "optB88-vdW": 0.24, "RPBE": 0.2}, {"member": "Ir(100)", "rev-vdW-DF2": -1.0, "r²SCAN+rVV10": -1.04, "optB88-vdW": -0.96, "RPBE": -0.94}, {"member": "Ir(111)", "rev-vdW-DF2": -0.45, "r²SCAN+rVV10": -0.58, "optB88-vdW": -0.39, "RPBE": -0.42}, {"member": "IrAl(110)", "rev-vdW-DF2": -0.6, "r²SCAN+rVV10": -0.72, "optB88-vdW": -0.57, "RPBE": -0.47}, {"member": "IrSi(011)", "rev-vdW-DF2": 0.09, "r²SCAN+rVV10": -0.07, "optB88-vdW": 0.19, "RPBE": 0.23}, {"member": "MnP-type RhSi(011)", "rev-vdW-DF2": 0.08, "r²SCAN+rVV10": 0.02, "optB88-vdW": 0.11, "RPBE": 0.44}, {"member": "Mo(110)", "rev-vdW-DF2": -1.19, "r²SCAN+rVV10": -1.3, "optB88-vdW": -1.16, "RPBE": -1.14}, {"member": "Mo(111)", "rev-vdW-DF2": -0.67, "r²SCAN+rVV10": -0.77, "optB88-vdW": -0.5, "RPBE": -0.37}, {"member": "Mo(321)", "rev-vdW-DF2": -1.02, "r²SCAN+rVV10": -1.09, "optB88-vdW": -1.09, "RPBE": -1.27}, {"member": "Mo₃Si(110)", "rev-vdW-DF2": 0.28, "r²SCAN+rVV10": 0.3, "optB88-vdW": 0.38, "RPBE": 0.43}, {"member": "Mo₅Si₃(110)", "rev-vdW-DF2": -0.42, "r²SCAN+rVV10": -0.54, "optB88-vdW": -0.39, "RPBE": -0.33}, {"member": "NbSi₂(10-12)", "rev-vdW-DF2": -0.11, "r²SCAN+rVV10": -0.24, "optB88-vdW": -0.08, "RPBE": -0.01}, {"member": "Ni(111)", "rev-vdW-DF2": -0.64, "r²SCAN+rVV10": -0.6, "optB88-vdW": -0.54, "RPBE": -0.46}, {"member": "NiAl(100)", "rev-vdW-DF2": -0.33, "r²SCAN+rVV10": -0.27, "optB88-vdW": -0.38, "RPBE": -0.32}, {"member": "NiAl(110)", "rev-vdW-DF2": -0.29, "r²SCAN+rVV10": -0.42, "optB88-vdW": -0.23, "RPBE": -0.21}, {"member": "NiSi(010)", "rev-vdW-DF2": -0.14, "r²SCAN+rVV10": -0.22, "optB88-vdW": -0.16, "RPBE": -0.14}, {"member": "NiSi(111)", "rev-vdW-DF2": 0.1, "r²SCAN+rVV10": 0.01, "optB88-vdW": 0.11, "RPBE": 0.06}, {"member": "NiSi₂(111)", "rev-vdW-DF2": 0.41, "r²SCAN+rVV10": 0.33, "optB88-vdW": 0.45, "RPBE": 0.79}, {"member": "Ni₂Al₃(10-11)", "rev-vdW-DF2": -0.33, "r²SCAN+rVV10": -0.33, "optB88-vdW": -0.39, "RPBE": -0.29}, {"member": "PtSi(011)", "rev-vdW-DF2": -0.05, "r²SCAN+rVV10": -0.2, "optB88-vdW": -0.01, "RPBE": 0.03}, {"member": "Rh(100)", "rev-vdW-DF2": -0.72, "r²SCAN+rVV10": -0.79, "optB88-vdW": -0.71, "RPBE": -0.67}, {"member": "Rh(111)", "rev-vdW-DF2": -0.45, "r²SCAN+rVV10": -0.5, "optB88-vdW": -0.41, "RPBE": -0.37}, {"member": "Rh(211)", "rev-vdW-DF2": -0.52, "r²SCAN+rVV10": -0.69, "optB88-vdW": -0.39, "RPBE": -0.03}, {"member": "RhAl(110)", "rev-vdW-DF2": -0.43, "r²SCAN+rVV10": -0.56, "optB88-vdW": -0.38, "RPBE": -0.3}, {"member": "Ru(0001)", "rev-vdW-DF2": -0.52, "r²SCAN+rVV10": -0.56, "optB88-vdW": -0.43, "RPBE": -0.42}, {"member": "Ru(10-11)", "rev-vdW-DF2": -0.66, "r²SCAN+rVV10": -0.76, "optB88-vdW": -0.58, "RPBE": -0.5}, {"member": "Ru(10-15)", "rev-vdW-DF2": -0.7, "r²SCAN+rVV10": -0.75, "optB88-vdW": -0.69, "RPBE": -0.72}, {"member": "RuAl(100)", "note": "CH3CCH* had the program's warning on its electronic state: density in vacuum.", "rev-vdW-DF2": 0.35, "r²SCAN+rVV10": 0.61, "optB88-vdW": 0.26, "RPBE": 0.44}, {"member": "RuAl(110)", "rev-vdW-DF2": -0.76, "r²SCAN+rVV10": -0.94, "optB88-vdW": -0.68, "RPBE": -0.58}, {"member": "ScSi(010)", "rev-vdW-DF2": 0.23, "r²SCAN+rVV10": 0.29, "optB88-vdW": 0.28, "RPBE": 0.58}, {"member": "TaSi₂(10-12)", "rev-vdW-DF2": -0.05, "r²SCAN+rVV10": -0.12, "optB88-vdW": -0.02, "RPBE": 0.1}, {"member": "TiN(100)", "rev-vdW-DF2": 1.32, "r²SCAN+rVV10": 1.36, "optB88-vdW": 1.38, "RPBE": 1.54}, {"member": "Ti₅Si₃(0001)", "note": "CH3CHCH* has no spin in r²SCAN+rVV10, which would make the slab a stronger magnet. Its energy includes rev-vdW-DF2's change with spin less the clean slab's, of -0.01 eV. CH3CHCH* had the program's warning on its electronic state: unconfirmed state. CH3CCH* has no spin in r²SCAN+rVV10, which would make the slab a stronger magnet. Its energy includes rev-vdW-DF2's change with spin less the clean slab's, of -0.01 eV. CH3CCH* had the program's warning on its electronic state: unconfirmed state. H* has no spin in r²SCAN+rVV10, which would make the slab a stronger magnet. Its energy includes rev-vdW-DF2's change with spin less the clean slab's, of -0.03 eV. H* had the program's warning on its electronic state: changed order, unconfirmed state.", "rev-vdW-DF2": -1.97, "r²SCAN+rVV10": -2.11, "optB88-vdW": -1.97, "RPBE": -1.85}, {"member": "W(110)", "rev-vdW-DF2": -1.36, "r²SCAN+rVV10": -1.58, "optB88-vdW": -1.31, "RPBE": -1.35}, {"member": "hexagonal MoSi₂(10-11)", "rev-vdW-DF2": -0.2, "r²SCAN+rVV10": -0.28, "optB88-vdW": -0.19, "RPBE": -0.1}, {"member": "tetragonal MoSi₂(110)", "rev-vdW-DF2": -0.41, "r²SCAN+rVV10": -0.46, "optB88-vdW": -0.38, "RPBE": -0.24}, {"member": "tetragonal MoSi₂(112)", "rev-vdW-DF2": -0.01, "r²SCAN+rVV10": -0.06, "optB88-vdW": 0.03, "RPBE": 0.46}, {"member": "β-Mo₂N(001)", "rev-vdW-DF2": -0.12, "r²SCAN+rVV10": -0.06, "optB88-vdW": -0.08, "RPBE": -0.06}, {"member": "γ-TiAl(110)", "rev-vdW-DF2": -0.63, "r²SCAN+rVV10": -0.7, "optB88-vdW": -0.62, "RPBE": -0.4}, {"member": "δ-Ni₂Si(100)", "rev-vdW-DF2": 0.39, "r²SCAN+rVV10": 0.35, "optB88-vdW": 0.49, "RPBE": 0.55}, {"member": "ε-TaN(10-11)", "rev-vdW-DF2": -0.83, "r²SCAN+rVV10": -0.82, "optB88-vdW": -0.88, "RPBE": -0.82}, {"member": "η₂-CuAl(001)", "rev-vdW-DF2": 0.2, "r²SCAN+rVV10": 0.33, "optB88-vdW": 0.07, "RPBE": 0.21}, {"member": "θ-CuAl₂(001)", "rev-vdW-DF2": 0.64, "r²SCAN+rVV10": 0.66, "optB88-vdW": 0.6, "RPBE": 0.59}, {"member": "θ-CuAl₂(101)", "rev-vdW-DF2": 0.21, "r²SCAN+rVV10": 0.17, "optB88-vdW": 0.19, "RPBE": 0.31}], "agreement": {"margin": 0.05, "all methods but RPBE": {"on_each_member's_sign": {"agree": 46, "disagree": 3, "too_close_to_tell": 7}, "on_each_pair's_order": {"agree": 1355, "disagree": 33, "too_close_to_tell": 152}}, "all methods": {"on_each_member's_sign": {"agree": 43, "disagree": 6, "too_close_to_tell": 7}, "on_each_pair's_order": {"agree": 1302, "disagree": 84, "too_close_to_tell": 154}}, "r²SCAN+rVV10 against rev-vdW-DF2": {"on_each_member's_sign": {"agree": 47, "disagree": 3, "too_close_to_tell": 6}, "on_each_pair's_order": {"agree": 1400, "disagree": 15, "too_close_to_tell": 125}, "mean_difference": -0.0616, "mean_absolute_difference_as_percent_of_the_mean_size": 20.1, "mean_absolute_difference_in_changes_between_members_as_percent_of_their_mean_size": 16.5}, "optB88-vdW against rev-vdW-DF2": {"on_each_member's_sign": {"agree": 51, "disagree": 0, "too_close_to_tell": 5}, "on_each_pair's_order": {"agree": 1406, "disagree": 6, "too_close_to_tell": 128}, "mean_difference": 0.0275, "mean_absolute_difference_as_percent_of_the_mean_size": 11.1, "mean_absolute_difference_in_changes_between_members_as_percent_of_their_mean_size": 10.0}, "RPBE against rev-vdW-DF2": {"on_each_member's_sign": {"agree": 48, "disagree": 1, "too_close_to_tell": 7}, "on_each_pair's_order": {"agree": 1356, "disagree": 47, "too_close_to_tell": 137}, "mean_difference": 0.127, "mean_absolute_difference_as_percent_of_the_mean_size": 30.7, "mean_absolute_difference_in_changes_between_members_as_percent_of_their_mean_size": 23.3}}}, {"quantity": "the barrier, as the rise from the reactants to the highest of them, the top and the products, in eV", "methods_and_checks": ["Plane-wave PAW DFT. rev-vdW-DF2 made the structures and vibrations, from starts that learned potentials proposed, and r²SCAN+rVV10, optB88-vdW and RPBE are single points on those structures. optB88-vdW is close kin to rev-vdW-DF2, so their agreement shows little, and RPBE has no dispersion, so it binds large fragments too weakly. A star marks what is adsorbed. Each fragment is alone in its cell on a clean face, where a film that grows is crowded and rough. Energies are electronic, with no zero-point energy unless they say so. Against 15 barriers of small molecules on Ru, Rh, Ir and NiAl, derived from measurements (three are those of functionals that match molecular beams, one of them RPBE), the mean absolute error was 0.41 eV (46% of the mean size) in rev-vdW-DF2, 0.50 (55%) in r²SCAN+rVV10, 0.35 (39%) in optB88-vdW and 0.16 (18%) in RPBE. On average rev-vdW-DF2 put the 7 from the gas 0.56 eV (77%) too low, the 5 splittings on the surface 0.29 eV (31%) too low and the 3 recombinations 0.28 eV (22%) too high. In rev-vdW-DF2, 29 differences between them of over 0.2 eV (0.87 on average) were 58% off, and 86% had the right sign. So rev-vdW-DF2 missed our pass mark (0.2 eV and 25%, with differences under 50% off and 85% right in sign). RPBE met it. Trends between faces are barely tested. No measured case had a halogen, a precursor or a large ligand, or was on Mo or a silicide."], "members": [{"member": "Al₃Sc(111)", "rev-vdW-DF2": 0.43, "r²SCAN+rVV10": 0.44, "optB88-vdW": 0.46, "RPBE": 0.65}, {"member": "Al₃Ta(110)", "rev-vdW-DF2": 1.06, "r²SCAN+rVV10": 1.12, "optB88-vdW": 1.15, "RPBE": 1.46}, {"member": "Al₃Ti(110)", "rev-vdW-DF2": 0.59, "r²SCAN+rVV10": 0.7, "optB88-vdW": 0.66, "RPBE": 0.9}, {"member": "C49-TiSi₂(021)", "rev-vdW-DF2": 0.96, "r²SCAN+rVV10": 1.03, "optB88-vdW": 1.06, "RPBE": 1.2}, {"member": "Co(0001)", "rev-vdW-DF2": 0.19, "r²SCAN+rVV10": 0.09, "optB88-vdW": 0.27, "RPBE": 0.29}, {"member": "CoAl(110)", "rev-vdW-DF2": 0.55, "r²SCAN+rVV10": 0.54, "optB88-vdW": 0.58, "RPBE": 0.69}, {"member": "CoSi(100)", "rev-vdW-DF2": 1.35, "r²SCAN+rVV10": 1.3, "optB88-vdW": 1.5, "RPBE": 1.64}, {"member": "CoSi₂(110)", "rev-vdW-DF2": 0.77, "r²SCAN+rVV10": 0.69, "optB88-vdW": 0.85, "RPBE": 0.86}, {"member": "CoSi₂(111)", "rev-vdW-DF2": 0.99, "r²SCAN+rVV10": 0.94, "optB88-vdW": 1.06, "RPBE": 1.04}, {"member": "CsCl-type RuSi(110)", "rev-vdW-DF2": 0.81, "r²SCAN+rVV10": 0.89, "optB88-vdW": 0.84, "RPBE": 0.84}, {"member": "Cu(111)", "rev-vdW-DF2": 0.88, "r²SCAN+rVV10": 0.77, "optB88-vdW": 1.01, "RPBE": 1.07}, {"member": "D0₂₃-ZrAl₃(110)", "rev-vdW-DF2": 0.95, "r²SCAN+rVV10": 0.96, "optB88-vdW": 1.03, "RPBE": 1.34}, {"member": "HfN(100)", "rev-vdW-DF2": 1.02, "r²SCAN+rVV10": 0.86, "optB88-vdW": 1.0, "RPBE": 1.16}, {"member": "Ir(100)", "rev-vdW-DF2": 0.06, "r²SCAN+rVV10": 0.05, "optB88-vdW": 0.11, "RPBE": 0.1}, {"member": "Ir(111)", "rev-vdW-DF2": 0.28, "r²SCAN+rVV10": 0.18, "optB88-vdW": 0.38, "RPBE": 0.32}, {"member": "IrAl(110)", "rev-vdW-DF2": 0.49, "r²SCAN+rVV10": 0.48, "optB88-vdW": 0.52, "RPBE": 0.55}, {"member": "IrSi(011)", "rev-vdW-DF2": 0.94, "r²SCAN+rVV10": 0.89, "optB88-vdW": 1.06, "RPBE": 1.05}, {"member": "MnP-type RhSi(011)", "rev-vdW-DF2": 1.03, "r²SCAN+rVV10": 1.07, "optB88-vdW": 1.17, "RPBE": 1.35}, {"member": "Mo(110)", "note": "On the lowest proposed path DFT found no saddle, and its start relaxed straight to the products.", "rev-vdW-DF2": 0.0, "r²SCAN+rVV10": 0.0, "optB88-vdW": 0.0, "RPBE": 0.0}, {"member": "Mo(111)", "rev-vdW-DF2": 0.38, "r²SCAN+rVV10": 0.36, "optB88-vdW": 0.58, "RPBE": 0.7}, {"member": "Mo(321)", "note": "In DFT a rough band between a minimum of the reactants and one of the products showed no saddle above both, so the top is the highest minimum on it.", "rev-vdW-DF2": 0.16, "r²SCAN+rVV10": 0.18, "optB88-vdW": 0.1, "RPBE": 0.0}, {"member": "Mo₃Si(110)", "rev-vdW-DF2": 0.74, "r²SCAN+rVV10": 0.79, "optB88-vdW": 0.82, "RPBE": 0.87}, {"member": "Mo₅Si₃(110)", "rev-vdW-DF2": 0.62, "r²SCAN+rVV10": 0.63, "optB88-vdW": 0.72, "RPBE": 0.81}, {"member": "NbSi₂(10-12)", "rev-vdW-DF2": 0.69, "r²SCAN+rVV10": 0.66, "optB88-vdW": 0.78, "RPBE": 0.81}, {"member": "Ni(111)", "rev-vdW-DF2": 0.28, "r²SCAN+rVV10": 0.3, "optB88-vdW": 0.37, "RPBE": 0.4}, {"member": "NiAl(100)", "rev-vdW-DF2": 0.39, "r²SCAN+rVV10": 0.37, "optB88-vdW": 0.39, "RPBE": 0.42}, {"member": "NiAl(110)", "rev-vdW-DF2": 0.67, "r²SCAN+rVV10": 0.64, "optB88-vdW": 0.73, "RPBE": 0.8}, {"member": "NiSi(010)", "rev-vdW-DF2": 0.68, "r²SCAN+rVV10": 0.72, "optB88-vdW": 0.68, "RPBE": 0.72}, {"member": "NiSi(111)", "rev-vdW-DF2": 1.28, "r²SCAN+rVV10": 1.37, "optB88-vdW": 1.38, "RPBE": 1.48}, {"member": "NiSi₂(111)", "rev-vdW-DF2": 1.35, "r²SCAN+rVV10": 1.47, "optB88-vdW": 1.42, "RPBE": 1.67}, {"member": "Ni₂Al₃(10-11)", "rev-vdW-DF2": 0.51, "r²SCAN+rVV10": 0.48, "optB88-vdW": 0.51, "RPBE": 0.55}, {"member": "PtSi(011)", "rev-vdW-DF2": 1.45, "r²SCAN+rVV10": 1.48, "optB88-vdW": 1.56, "RPBE": 1.79}, {"member": "Rh(100)", "rev-vdW-DF2": 0.07, "r²SCAN+rVV10": 0.06, "optB88-vdW": 0.1, "RPBE": 0.1}, {"member": "Rh(111)", "rev-vdW-DF2": 0.23, "r²SCAN+rVV10": 0.22, "optB88-vdW": 0.28, "RPBE": 0.31}, {"member": "Rh(211)", "rev-vdW-DF2": 0.36, "r²SCAN+rVV10": 0.26, "optB88-vdW": 0.5, "RPBE": 0.68}, {"member": "RhAl(110)", "rev-vdW-DF2": 0.65, "r²SCAN+rVV10": 0.66, "optB88-vdW": 0.7, "RPBE": 0.75}, {"member": "Ru(0001)", "rev-vdW-DF2": 0.39, "r²SCAN+rVV10": 0.41, "optB88-vdW": 0.42, "RPBE": 0.45}, {"member": "Ru(10-11)", "rev-vdW-DF2": 0.19, "r²SCAN+rVV10": 0.18, "optB88-vdW": 0.23, "RPBE": 0.32}, {"member": "Ru(10-15)", "rev-vdW-DF2": 0.14, "r²SCAN+rVV10": 0.15, "optB88-vdW": 0.17, "RPBE": 0.16}, {"member": "RuAl(100)", "note": "CH3CCH* had the program's warning on its electronic state: density in vacuum.", "rev-vdW-DF2": 1.06, "r²SCAN+rVV10": 1.11, "optB88-vdW": 1.12, "RPBE": 1.46}, {"member": "RuAl(110)", "note": "The saddle's mode hardly changes the reacting C–H distance, so it's mainly another motion, such as a turn, a slide or an approach to the slab.", "rev-vdW-DF2": 0.42, "r²SCAN+rVV10": 0.34, "optB88-vdW": 0.47, "RPBE": 0.51}, {"member": "ScSi(010)", "rev-vdW-DF2": 1.19, "r²SCAN+rVV10": 1.3, "optB88-vdW": 1.21, "RPBE": 1.3}, {"member": "TaSi₂(10-12)", "rev-vdW-DF2": 0.65, "r²SCAN+rVV10": 0.73, "optB88-vdW": 0.72, "RPBE": 0.85}, {"member": "TiN(100)", "rev-vdW-DF2": 1.62, "r²SCAN+rVV10": 1.68, "optB88-vdW": 1.71, "RPBE": 1.72}, {"member": "Ti₅Si₃(0001)", "note": "On the lowest proposed path DFT found no saddle, and its start relaxed straight to the products. CH3CHCH* has no spin in r²SCAN+rVV10, which would make the slab a stronger magnet. Its energy includes rev-vdW-DF2's change with spin less the clean slab's, of -0.01 eV. CH3CHCH* had the program's warning on its electronic state: unconfirmed state. CH3CCH* has no spin in r²SCAN+rVV10, which would make the slab a stronger magnet. Its energy includes rev-vdW-DF2's change with spin less the clean slab's, of -0.01 eV. CH3CCH* had the program's warning on its electronic state: unconfirmed state. H* has no spin in r²SCAN+rVV10, which would make the slab a stronger magnet. Its energy includes rev-vdW-DF2's change with spin less the clean slab's, of -0.03 eV. H* had the program's warning on its electronic state: changed order, unconfirmed state. The top has no spin in r²SCAN+rVV10, which would make the slab a stronger magnet. Its energy includes rev-vdW-DF2's change with spin less the clean slab's, of -0.03 eV. The top had the program's warning on its electronic state: unconfirmed state.", "rev-vdW-DF2": 0.0, "r²SCAN+rVV10": 0.0, "optB88-vdW": 0.02, "RPBE": 0.02}, {"member": "W(110)", "note": "The saddle's mode hardly changes the reacting C–H distance, so it's mainly another motion, such as a turn, a slide or an approach to the slab.", "rev-vdW-DF2": 0.05, "r²SCAN+rVV10": 0.0, "optB88-vdW": 0.08, "RPBE": 0.05}, {"member": "hexagonal MoSi₂(10-11)", "rev-vdW-DF2": 0.72, "r²SCAN+rVV10": 0.82, "optB88-vdW": 0.8, "RPBE": 0.88}, {"member": "tetragonal MoSi₂(110)", "rev-vdW-DF2": 0.25, "r²SCAN+rVV10": 0.2, "optB88-vdW": 0.33, "RPBE": 0.4}, {"member": "tetragonal MoSi₂(112)", "note": "The saddle's mode hardly changes the reacting C–H distance, so it's mainly another motion, such as a turn, a slide or an approach to the slab. The top moves distant atoms of the slab by up to 0.45 Å, so its energy may include a change of the face itself.", "rev-vdW-DF2": 1.4, "r²SCAN+rVV10": 1.47, "optB88-vdW": 1.47, "RPBE": 1.92}, {"member": "β-Mo₂N(001)", "rev-vdW-DF2": 0.32, "r²SCAN+rVV10": 0.35, "optB88-vdW": 0.33, "RPBE": 0.35}, {"member": "γ-TiAl(110)", "note": "The saddle's mode hardly changes the reacting C–H distance, so it's mainly another motion, such as a turn, a slide or an approach to the slab.", "rev-vdW-DF2": 0.52, "r²SCAN+rVV10": 0.52, "optB88-vdW": 0.56, "RPBE": 0.68}, {"member": "δ-Ni₂Si(100)", "rev-vdW-DF2": 1.05, "r²SCAN+rVV10": 1.02, "optB88-vdW": 1.16, "RPBE": 1.2}, {"member": "ε-TaN(10-11)", "rev-vdW-DF2": 0.46, "r²SCAN+rVV10": 0.57, "optB88-vdW": 0.38, "RPBE": 0.29}, {"member": "η₂-CuAl(001)", "rev-vdW-DF2": 0.96, "r²SCAN+rVV10": 1.04, "optB88-vdW": 0.95, "RPBE": 1.12}, {"member": "θ-CuAl₂(001)", "rev-vdW-DF2": 1.07, "r²SCAN+rVV10": 1.16, "optB88-vdW": 1.02, "RPBE": 1.07}, {"member": "θ-CuAl₂(101)", "rev-vdW-DF2": 1.2, "r²SCAN+rVV10": 1.25, "optB88-vdW": 1.25, "RPBE": 1.37}], "agreement": {"margin": 0.05, "all methods but RPBE": {"on_each_member's_sign": {"agree": 52, "disagree": 0, "too_close_to_tell": 4}, "on_each_pair's_order": {"agree": 1342, "disagree": 31, "too_close_to_tell": 167}}, "all methods": {"on_each_member's_sign": {"agree": 51, "disagree": 0, "too_close_to_tell": 5}, "on_each_pair's_order": {"agree": 1299, "disagree": 63, "too_close_to_tell": 178}}, "r²SCAN+rVV10 against rev-vdW-DF2": {"on_each_member's_sign": {"agree": 52, "disagree": 0, "too_close_to_tell": 4}, "on_each_pair's_order": {"agree": 1386, "disagree": 6, "too_close_to_tell": 148}, "mean_difference": 0.00768, "mean_absolute_difference_as_percent_of_the_mean_size": 7.5, "mean_absolute_difference_in_changes_between_members_as_percent_of_their_mean_size": 15.0}, "optB88-vdW against rev-vdW-DF2": {"on_each_member's_sign": {"agree": 53, "disagree": 0, "too_close_to_tell": 3}, "on_each_pair's_order": {"agree": 1389, "disagree": 7, "too_close_to_tell": 144}, "mean_difference": 0.0573, "mean_absolute_difference_as_percent_of_the_mean_size": 9.7, "mean_absolute_difference_in_changes_between_members_as_percent_of_their_mean_size": 12.1}, "RPBE against rev-vdW-DF2": {"on_each_member's_sign": {"agree": 52, "disagree": 0, "too_close_to_tell": 4}, "on_each_pair's_order": {"agree": 1344, "disagree": 32, "too_close_to_tell": 164}, "mean_difference": 0.142, "mean_absolute_difference_as_percent_of_the_mean_size": 23.0, "mean_absolute_difference_in_changes_between_members_as_percent_of_their_mean_size": 30.5}}}]}